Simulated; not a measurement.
{"series": "Exchange of X in SiX4 with HF, in the gas", "what_changes": "the ligand X", "about": "These values are gathered from the members' own records, and the series may have further members that aren't given here. A pair of members is compared in the methods that have both. The methods disagree on it if two put it in opposite orders, each by more than any stated margin, and it's otherwise too close to tell if one is within that margin. Signs are counted likewise. A percentage is null where the mean size is within the margin. Agreement between methods doesn't show that they're right.", "quantities": [{"quantity": "the reaction's enthalpy at 298 K, in kJ/mol", "methods_and_checks": ["Single points, in Gaussian bases, on PBE0-D3(BJ) structures, with shared vibrational and spin–orbit terms. CCSD(T) is in a triple-zeta basis, with MP2's correction to quadruple zeta. A member may never have been made. The check that follows covers only the members that are marked as within it. On 30 measured exchange enthalpies (nearly all the mean, per ligand, of replacing all of a centre's halides, methyls or hydrides with HF or water), ωB97M-V is off by a mean of 5 kJ/mol (11%), and passes the marks that were set beforehand."], "members": [{"member": "SiH4 (X = H)", "note": "It's within the check.", "ωB97M-V": -110.1, "PBE0-D3(BJ)": -100.1, "r²SCAN-D4": -114.2, "ωB97M(2)": -109.4, "CCSD(T)": -111.6}, {"member": "SiMe4 (X = Me)", "note": "It's within the check.", "ωB97M-V": -152.7, "PBE0-D3(BJ)": -143.6, "r²SCAN-D4": -157.8, "ωB97M(2)": -152.4, "CCSD(T)": -152.3}, {"member": "SiEt4 (X = Et)", "note": "It's within the check.", "ωB97M-V": -151.5, "PBE0-D3(BJ)": -143.1, "r²SCAN-D4": -158.1, "ωB97M(2)": -151.5, "CCSD(T)": -150.5}, {"member": "Si(SiH3)4 (X = SiH3, silyl)", "ωB97M-V": -89.5, "PBE0-D3(BJ)": -65.4, "r²SCAN-D4": -83.1, "ωB97M(2)": -86.8, "CCSD(T)": -83.2}, {"member": "SiCl4 (X = Cl)", "note": "It's within the check.", "ωB97M-V": -51.3, "PBE0-D3(BJ)": -42.9, "r²SCAN-D4": -54.0, "ωB97M(2)": -51.8, "CCSD(T)": -53.8}, {"member": "SiBr4 (X = Br)", "note": "It's within the check.", "ωB97M-V": -54.4, "PBE0-D3(BJ)": -42.1, "r²SCAN-D4": -56.5, "ωB97M(2)": -51.4, "CCSD(T)": -53.9}, {"member": "SiI4 (X = I)", "note": "It's within the check.", "ωB97M-V": -57.9, "PBE0-D3(BJ)": -40.5, "r²SCAN-D4": -59.2, "ωB97M(2)": -52.0, "CCSD(T)": -53.6}, {"member": "Si(NCO)4 (X = NCO, isocyanato)", "ωB97M-V": -51.5, "PBE0-D3(BJ)": -44.7, "r²SCAN-D4": -54.7, "ωB97M(2)": -47.7, "CCSD(T)": -49.2}, {"member": "Si(NMe2)4 (X = NMe2, dimethylamido)", "ωB97M-V": -90.3, "PBE0-D3(BJ)": -86.7, "r²SCAN-D4": -97.4, "ωB97M(2)": -89.6, "CCSD(T)": -89.3}, {"member": "Si(NEtMe)4 (X = NEtMe, ethylmethylamido)", "ωB97M-V": -90.0, "PBE0-D3(BJ)": -87.3, "r²SCAN-D4": -98.9, "ωB97M(2)": -89.8}, {"member": "Si(NEt2)4 (X = NEt2, diethylamido)", "ωB97M-V": -98.1, "PBE0-D3(BJ)": -101.2, "r²SCAN-D4": -111.5, "ωB97M(2)": -100.1}, {"member": "Si(OMe)4 (X = OMe, methoxo)", "ωB97M-V": -35.7, "PBE0-D3(BJ)": -35.0, "r²SCAN-D4": -38.9, "ωB97M(2)": -34.9, "CCSD(T)": -34.6}, {"member": "Si(OEt)4 (X = OEt, ethoxo)", "ωB97M-V": -32.9, "PBE0-D3(BJ)": -32.4, "r²SCAN-D4": -37.4, "ωB97M(2)": -33.5, "CCSD(T)": -32.6}, {"member": "Si(OiPr)4 (X = OiPr, isopropoxo)", "ωB97M-V": -29.7, "PBE0-D3(BJ)": -29.8, "r²SCAN-D4": -34.9, "ωB97M(2)": -29.2, "CCSD(T)": -28.7}, {"member": "Si(OtBu)4 (X = OtBu, tert-butoxo)", "ωB97M-V": -30.1, "PBE0-D3(BJ)": -32.1, "r²SCAN-D4": -38.6, "ωB97M(2)": -32.3}], "agreement": {"margin": 4.0, "all methods": {"on_each_member's_sign": {"agree": 15, "disagree": 0}, "on_each_pair's_order": {"agree": 88, "disagree": 1, "too_close_to_tell": 16}}, "PBE0-D3(BJ) against ωB97M-V": {"on_each_member's_sign": {"agree": 15, "disagree": 0}, "on_each_pair's_order": {"agree": 89, "disagree": 1, "too_close_to_tell": 15}, "mean_difference": 6.59, "mean_absolute_difference_as_percent_of_the_mean_size": 9.7, "mean_absolute_difference_in_changes_between_members_as_percent_of_their_mean_size": 18.3}, "r²SCAN-D4 against ωB97M-V": {"on_each_member's_sign": {"agree": 15, "disagree": 0}, "on_each_pair's_order": {"agree": 90, "disagree": 0, "too_close_to_tell": 15}, "mean_difference": -4.63, "mean_absolute_difference_as_percent_of_the_mean_size": 7.3, "mean_absolute_difference_in_changes_between_members_as_percent_of_their_mean_size": 10.1}, "ωB97M(2) against ωB97M-V": {"on_each_member's_sign": {"agree": 15, "disagree": 0}, "on_each_pair's_order": {"agree": 91, "disagree": 0, "too_close_to_tell": 14}, "mean_difference": 0.887, "mean_absolute_difference_as_percent_of_the_mean_size": 2.1, "mean_absolute_difference_in_changes_between_members_as_percent_of_their_mean_size": 5.1}, "CCSD(T) against ωB97M-V": {"on_each_member's_sign": {"agree": 12, "disagree": 0}, "on_each_pair's_order": {"agree": 57, "disagree": 0, "too_close_to_tell": 9}, "mean_difference": 1.18, "mean_absolute_difference_as_percent_of_the_mean_size": 2.4, "mean_absolute_difference_in_changes_between_members_as_percent_of_their_mean_size": 5.2}}}, {"quantity": "the saddle point's enthalpy over the separate reactants at 298 K, in kJ/mol", "methods_and_checks": ["Single points, in Gaussian bases, on PBE0-D3(BJ) structures, with shared vibrational and spin–orbit terms. CCSD(T) is in a triple-zeta basis, with MP2's correction to quadruple zeta. A member may never have been made. The check that follows covers only the members that are marked as within it. A check on 9 measured activation energies (of β-hydride elimination from alkyls of B, Al and Ga, and of the decay of SiH4, Si2H6 and GeH4) missed its marks, as only 5 gave a saddle in PBE0. With ωB97M-V added for such saddles, 9 of the same cases give one, and ωB97M-V is off by a mean of 10 kJ/mol (6.3%), and most on Si2H6, whose saddle lies under its products. Its changes between like molecules are 83% off, and too few are clear for a verdict. Any complex of the two reactants isn't calculated here. Where a Lewis acid meets a base such as NH3 or H2O, the barrier from their complex can be higher by 100 kJ/mol or more."], "members": [{"member": "SiH4 (X = H)", "ωB97M-V": 128.3, "PBE0-D3(BJ)": 122.7, "r²SCAN-D4": 112.6, "ωB97M(2)": 135.6, "CCSD(T)": 141.1}, {"member": "SiMe4 (X = Me)", "ωB97M-V": 141.2, "PBE0-D3(BJ)": 138.3, "r²SCAN-D4": 126.3, "ωB97M(2)": 149.5, "CCSD(T)": 155.3}, {"member": "SiEt4 (X = Et)", "ωB97M-V": 143.5, "PBE0-D3(BJ)": 140.9, "r²SCAN-D4": 127.4, "ωB97M(2)": 151.2, "CCSD(T)": 157.6}, {"member": "Si(SiH3)4 (X = SiH3, silyl)", "ωB97M-V": 159.8, "PBE0-D3(BJ)": 157.9, "r²SCAN-D4": 144.4, "ωB97M(2)": 169.9, "CCSD(T)": 178.8}, {"member": "SiCl4 (X = Cl)", "ωB97M-V": 119.3, "PBE0-D3(BJ)": 116.2, "r²SCAN-D4": 104.3, "ωB97M(2)": 127.7, "CCSD(T)": 132.2}, {"member": "SiBr4 (X = Br)", "ωB97M-V": 122.0, "PBE0-D3(BJ)": 120.4, "r²SCAN-D4": 111.8, "ωB97M(2)": 130.7, "CCSD(T)": 134.5}, {"member": "SiI4 (X = I)", "ωB97M-V": 120.1, "PBE0-D3(BJ)": 118.7, "r²SCAN-D4": 108.9, "ωB97M(2)": 129.3, "CCSD(T)": 132.3}, {"member": "Si(NCO)4 (X = NCO, isocyanato)", "ωB97M-V": 89.7, "PBE0-D3(BJ)": 91.5, "r²SCAN-D4": 80.9, "ωB97M(2)": 94.9, "CCSD(T)": 100.5}, {"member": "Si(NMe2)4 (X = NMe2, dimethylamido)", "ωB97M-V": 29.3, "PBE0-D3(BJ)": 33.3, "r²SCAN-D4": 22.3, "ωB97M(2)": 30.5, "CCSD(T)": 35.8}, {"member": "Si(NEtMe)4 (X = NEtMe, ethylmethylamido)", "ωB97M-V": 31.0, "PBE0-D3(BJ)": 37.3, "r²SCAN-D4": 24.6, "ωB97M(2)": 32.7}, {"member": "Si(NEt2)4 (X = NEt2, diethylamido)", "ωB97M-V": 41.8, "PBE0-D3(BJ)": 43.4, "r²SCAN-D4": 34.8, "ωB97M(2)": 43.3}, {"member": "Si(OMe)4 (X = OMe, methoxo)", "ωB97M-V": 50.4, "PBE0-D3(BJ)": 51.3, "r²SCAN-D4": 41.5, "ωB97M(2)": 55.7, "CCSD(T)": 60.3}, {"member": "Si(OEt)4 (X = OEt, ethoxo)", "ωB97M-V": 47.2, "PBE0-D3(BJ)": 48.9, "r²SCAN-D4": 38.0, "ωB97M(2)": 52.0, "CCSD(T)": 57.1}, {"member": "Si(OiPr)4 (X = OiPr, isopropoxo)", "ωB97M-V": 48.1, "PBE0-D3(BJ)": 50.0, "r²SCAN-D4": 40.2, "ωB97M(2)": 54.9}, {"member": "Si(OtBu)4 (X = OtBu, tert-butoxo)", "ωB97M-V": 74.2, "PBE0-D3(BJ)": 76.4, "r²SCAN-D4": 66.5, "ωB97M(2)": 80.5}], "agreement": {"margin": 4.0, "all methods": {"on_each_member's_sign": {"agree": 15, "disagree": 0}, "on_each_pair's_order": {"agree": 94, "disagree": 0, "too_close_to_tell": 11}}, "PBE0-D3(BJ) against ωB97M-V": {"on_each_member's_sign": {"agree": 15, "disagree": 0}, "on_each_pair's_order": {"agree": 95, "disagree": 0, "too_close_to_tell": 10}, "mean_difference": 0.0867, "mean_absolute_difference_as_percent_of_the_mean_size": 2.9, "mean_absolute_difference_in_changes_between_members_as_percent_of_their_mean_size": 6.8}, "r²SCAN-D4 against ωB97M-V": {"on_each_member's_sign": {"agree": 15, "disagree": 0}, "on_each_pair's_order": {"agree": 94, "disagree": 0, "too_close_to_tell": 11}, "mean_difference": -10.8, "mean_absolute_difference_as_percent_of_the_mean_size": 12.0, "mean_absolute_difference_in_changes_between_members_as_percent_of_their_mean_size": 7.8}, "ωB97M(2) against ωB97M-V": {"on_each_member's_sign": {"agree": 15, "disagree": 0}, "on_each_pair's_order": {"agree": 97, "disagree": 0, "too_close_to_tell": 8}, "mean_difference": 6.17, "mean_absolute_difference_as_percent_of_the_mean_size": 6.9, "mean_absolute_difference_in_changes_between_members_as_percent_of_their_mean_size": 6.1}, "CCSD(T) against ωB97M-V": {"on_each_member's_sign": {"agree": 11, "disagree": 0}, "on_each_pair's_order": {"agree": 50, "disagree": 0, "too_close_to_tell": 5}, "mean_difference": 12.2, "mean_absolute_difference_as_percent_of_the_mean_size": 11.7, "mean_absolute_difference_in_changes_between_members_as_percent_of_their_mean_size": 7.0}}}]}